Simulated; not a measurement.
{"formula": "CaCrFeP2", "space_group": "I-4m2", "property": "magnetic ground state among collinear orders", "method": {"name": "r²SCAN", "program": "dft", "known_error": "On metals of V to Ni other than oxides and halides in our tests, it told rightly whether a magnet has a net moment or is an antiferromagnet in 82 of 96, made strong magnets' net moments 14% too large on average, and gave moments to 13 of 22 that have no magnetic order. Its competing phases and elements may have used any of our builds. Put on one zero, their energies agreed within 0.13 meV per atom in nine of ten, but about one magnetic run in fifty ended in another state."}, "notes": ["The moments are spins alone, and a site's is that within a sphere whose radius is about 0.4 of its atom's shortest bond.", "r²SCAN puts the magnetic metals Cr, Fe and Co too low in energy beside many of their compounds, so one that has been made can seem unstable, most of all where that element is among its competing phases.", "Plain r²SCAN's moments in the antiferromagnetic metals that we tested were about right where the measured ones are large, but 1 to 2 μB too high where those are about 2 μB or less. Plain r²SCAN also gives moments, small or large, to many metals that have no magnetic order."], "caution": "Some of these results are doubtful; see the notes after them.", "values": {"magnetic_order": "antiferromagnetic", "kind_of_order_is_decided_in_this_method": true, "net_moment_μB_per_formula_unit": 0.0, "site_moments_μB": {"Cr": [2.6, -2.6], "Fe": [2.19, -2.19], "P": [0.05, -0.05]}, "list_of_orders": [{"order": "the ground state's order (spins opposed in all of the Cr–Fe pairs at 2.78 Å and none at 5.34 Å)", "energy_meV_per_magnetic_atom": -109}, {"order": "Cr opposed to Fe (spins opposed in all of the Cr–Fe pairs at 2.78 Å and all at 5.34 Å)", "energy_meV_per_magnetic_atom": -72}, {"order": "parallel spins (1.1 μB on Fe)", "energy_meV_per_magnetic_atom": 0}, {"order": "spins opposed in none of the Cr–Fe pairs at 2.78 Å and all at 5.34 Å (1.2 μB on Fe)", "energy_meV_per_magnetic_atom": 10.8}]}, "structure": {"cell": {"a": 3.928, "c": 10.682}, "sites": [["Ca", "2a", 0, 0, 0], ["Cr", "2c", 0, 0.5, 0.25], ["Fe", "2d", 0, 0.5, 0.75], ["P", "4e", 0, 0, 0.3647]], "relaxed_in": "r²SCAN", "starting_structure": "a calculated one from the Alexandria database"}, "ground_state": {"method": "r²SCAN", "program": "dft", "energy_above_hull_meV_per_atom": 74}, "notes_on_the_results": {"notes": ["By their coarse meshes of k-points, the list's energies can be several meV off.", "Spins are opposed in all of the Cr–Fe pairs at 2.78 Å and in none of the Cr–Cr pairs at 3.93 Å. The spins form alternating (100) layers, 2.0 Å apart.", "This is the lowest state found from 23 collinear starts. The list's distances and energies, per Cr or Fe atom, are from rougher runs with fewer k-points, on one structure close to the final one. With the two compared states relaxed and with the full k-points, this state lies 22 meV per Cr or Fe atom below parallel spins. The list leaves out further states, from +42 up."]}}